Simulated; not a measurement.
{"formula": "ScTi2TaC4", "space_group": "I4/mmm", "property": "electric field gradients and quadrupole couplings", "method": {"name": "r²SCAN", "program": "dft", "known_error": "In our tests on 74 crystals, 83 quadrupole couplings of various elements lay typically 10% from the measured ones, and within 25% four times in five, though small ones can be far off."}, "notes": ["The gradients are for atoms at rest. Vzz is the tensor's principal value of largest size. A coupling is the size of eQVzz/h, for the isotope's tabulated quadrupole moment Q (Stone, IAEA, INDC(NDS)-0833, 2021). A site's number counts its element's sites in the structure's order.", "Spin–orbit coupling is left out, which can move the gradients at and beside Ta. In our tests it moved some heavy elements' by next to nothing, and Bi's in Bi₂Se₃ by over half."], "caution": "Some of these results are doubtful; see the notes after them.", "values": {"sites": {"Sc": {"Vzz_1e21_V_per_m2": 1.72, "asymmetry": 0.0, "Vzz_axis": "along c (towards a neighbouring C)", "isotope": "45Sc", "quadrupole_coupling_size_MHz": 9.17, "highest_NQR_line_MHz": 1.96}, "Ti": {"Vzz_1e21_V_per_m2": -0.2, "asymmetry": 0.0, "isotope": "49Ti", "quadrupole_coupling_size_MHz": 1.2, "highest_NQR_line_MHz": 0.258}, "Ta": {"Vzz_1e21_V_per_m2": -3.21, "asymmetry": 0.0, "isotope": "181Ta", "quadrupole_coupling_size_MHz": 246, "highest_NQR_line_MHz": 52.7}, "C1": {"Vzz_1e21_V_per_m2": 0.47, "asymmetry": 0.45}, "C2": {"Vzz_1e21_V_per_m2": -0.46, "asymmetry": 0.0}}}, "structure": {"cell": {"a": 4.43, "c": 8.893}, "sites": [["Sc", "2a", 0, 0, 0], ["Ti", "4d", 0, 0.5, 0.25], ["Ta", "2b", 0, 0, 0.5], ["C", "4c", 0, 0.5, 0], ["C", "4e", 0, 0, 0.2555]], "relaxed_in": "r²SCAN", "starting_structure": "a calculated one from the Alexandria database"}, "ground_state": {"method": "r²SCAN", "program": "dft", "energy_above_hull_meV_per_atom": 41, "magnetic_order": "none"}, "notes_on_the_results": {"notes": ["At Ti, Ta, C1 and C2, a coarser mesh of k-points may change the gradient by up to a quarter, or by 0.04 × 10²¹ V/m² where it is small."]}, "run_times": {"this_property": ["r²SCAN single point with electric field gradients (8 atoms, 4,800 k-points): 9 s on 16 vCPUs (AMD EPYC).", "r²SCAN single point with electric field gradients (8 atoms, 2,000 k-points): 16 s on 4 vCPUs (AMD EPYC).", "Together these used 3.5 vCPU-minutes."]}}